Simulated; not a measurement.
{"formula": "BaZrS3", "space_group": "Pnma", "property": "phonon spectrum", "method": {"name": "harmonic phonons by finite displacements in r²SCAN+rVV10", "program": "The DFT code for the forces and phonopy 4.13 for the interpolation, with our own scripts for the force constants and sums", "known_error": "In our tests of r²SCAN on insulators without moments, the highest optical frequency at Γ, without any longitudinal shift, was typically 1.3% from the measured one (91 crystals) and the entropy at 298 K 1.2% (62), with nine in ten within about 6 and 4%, but one soft polar mode was 30% too low."}, "notes": ["The force constants are from frozen waves at 8 distinct wavevectors, on a superlattice that is at least 14 Å across.", "The LO–TO splitting is from Born charges and ε∞ found by perturbation theory with r²SCAN.", "The sums over the modes are given whether or not the crystal survives to each temperature, and leave out anharmonicity and thermal expansion.", "An instability between the calculated wavevectors could be missed, as could a weak one to a uniform strain.", "The Debye temperature is that of a Debye spectrum with the same mean frequency, and can lie far from the usual one, which rests on the sound waves.", "The dispersion's lines are in the reciprocal axes of the conventional cell, and run from Γ up to the wave that doubles the primitive cell. A point with * is interpolated, which is least sure for the lowest branches, and can make a real mode imaginary. At ζ = 0 the longitudinal modes have their shift for that direction.", "Wavevectors q are in the reciprocal axes of the conventional cell.", "The remaining notes are on the crystal's structure and ground state.", "The gap in r²SCAN+rVV10 is typically 20 to 30% too narrow, by our tests."], "structure": {"cell": {"a": 7.098, "b": 9.993, "c": 7.011}, "sites": [["Ba", "4c", 0.0467, 0.25, 0.4902], ["Zr", "4a", 0, 0, 0], ["S", "4c", 0.4951, 0.25, 0.5633], ["S", "8d", 0.2105, 0.533, 0.7105]], "relaxed_in": "r²SCAN+rVV10", "starting_structure": "a calculated one from the Materials Project"}, "values": {"has_imaginary_modes": false, "highest_frequency_cm-1": 428, "optical_frequencies_at_gamma_cm-1": [54, 54, 58, 63, 65, 65, 67, 71, 71, 78, 79, 80, 83, 84, 84, 92, 98, 112, 115, 116, 116, 118, 135, 137, 140, 144, 153, 157, 161, 166, 168, 176, 176, 179, 182, 209, 213, 217, 222, 222, 226, 226, 229, 231, 253, 286, 290, 291, 291, 292, 292, 298, 300, 305, 395, 409, 428], "frequencies_at_zone_boundary_cm-1": {"q = (1/2, 0, 1/2)": [34, 34, 52, 52, 56, 56, 60, 60, 66, 66, 68, 68, 68, 68, 74, 74, 78, 78, 121, 121, 123, 123, 129, 129, 141, 141, 154, 154, 162, 162, 164, 164, 165, 165, 184, 184, 185, 185, 187, 187, 226, 226, 231, 231, 234, 234, 251, 251, 283, 283, 291, 291, 296, 296, 301, 301, 389, 389, 413, 413], "q = (0, 1/2, 1/2)": [35, 35, 49, 49, 56, 56, 64, 64, 69, 69, 72, 72, 106, 106, 117, 117, 122, 122, 124, 124, 136, 136, 143, 143, 147, 147, 148, 148, 162, 162, 166, 166, 174, 174, 177, 177, 183, 183, 183, 183, 198, 198, 201, 201, 229, 229, 231, 231, 294, 294, 296, 296, 299, 299, 300, 300, 414, 414, 416, 416], "q = (0, 1/2, 0)": [40, 40, 40, 40, 63, 63, 67, 67, 71, 71, 72, 72, 77, 77, 79, 79, 105, 105, 114, 114, 114, 114, 118, 118, 142, 142, 144, 144, 150, 150, 164, 164, 165, 165, 172, 172, 199, 199, 201, 201, 220, 220, 220, 220, 226, 226, 238, 238, 289, 289, 292, 292, 296, 296, 299, 299, 400, 400, 421, 421], "q = (0, 0, 1/2)": [41, 41, 52, 52, 55, 55, 60, 60, 67, 67, 74, 74, 77, 77, 111, 111, 116, 116, 120, 120, 134, 134, 135, 135, 143, 143, 153, 153, 159, 159, 161, 161, 175, 175, 177, 177, 184, 184, 192, 192, 201, 201, 209, 209, 233, 233, 242, 242, 290, 290, 295, 295, 298, 298, 300, 300, 403, 403, 418, 418], "q = (1/2, 1/2, 0)": [45, 45, 45, 45, 61, 61, 61, 61, 71, 71, 71, 71, 110, 110, 110, 110, 125, 125, 125, 125, 139, 139, 139, 139, 150, 150, 150, 150, 161, 161, 161, 161, 170, 170, 170, 170, 192, 192, 192, 192, 200, 200, 200, 200, 225, 225, 225, 225, 297, 297, 297, 297, 301, 301, 301, 301, 415, 415, 415, 415], "q = (1/2, 1/2, 1/2)": [46, 46, 46, 46, 52, 52, 52, 52, 70, 70, 70, 70, 72, 72, 72, 72, 125, 125, 125, 125, 134, 134, 134, 134, 153, 153, 153, 153, 163, 163, 163, 163, 179, 179, 179, 179, 184, 184, 184, 184, 209, 209, 209, 209, 244, 244, 244, 244, 287, 287, 287, 287, 303, 303, 303, 303, 406, 406, 406, 406], "q = (1/2, 0, 0)": [51, 51, 52, 52, 56, 56, 59, 59, 65, 65, 74, 74, 75, 75, 113, 113, 119, 119, 123, 123, 126, 126, 138, 138, 144, 144, 151, 151, 162, 162, 165, 165, 167, 167, 177, 177, 181, 181, 199, 199, 204, 204, 209, 209, 227, 227, 241, 241, 293, 293, 294, 294, 300, 300, 304, 304, 403, 403, 418, 418]}, "dispersion_cm-1": {"(ζ, 0, 0)": {"ζ = 0": [0, 0, 0, 54, 54, 58, 63, 65, 65, 68, 71, 71, 78, 79, 83, 84, 84, 89, 92, 98, 112, 115, 116, 118, 135, 137, 140, 144, 151, 153, 157, 166, 168, 175, 176, 179, 182, 209, 213, 214, 217, 222, 222, 226, 226, 229, 232, 254, 286, 290, 291, 292, 292, 298, 300, 305, 393, 395, 409, 428], "ζ = 1/4*": [32, 32, 47, 53, 56, 59, 61, 65, 67, 68, 74, 76, 77, 78, 89, 93, 100, 104, 107, 115, 116, 121, 122, 129, 137, 138, 147, 150, 156, 157, 159, 160, 165, 174, 177, 180, 189, 204, 205, 206, 213, 214, 215, 216, 223, 231, 232, 249, 289, 291, 293, 294, 295, 300, 300, 305, 396, 402, 408, 427], "ζ = 1/2": [51, 51, 52, 52, 56, 56, 59, 59, 65, 65, 74, 74, 75, 75, 113, 113, 119, 119, 123, 123, 126, 126, 138, 138, 144, 144, 151, 151, 162, 162, 165, 165, 167, 167, 177, 177, 181, 181, 199, 199, 204, 204, 209, 209, 227, 227, 241, 241, 293, 293, 294, 294, 300, 300, 304, 304, 403, 403, 418, 418]}, "(0, ζ, 0)": {"ζ = 0": [0, 0, 0, 54, 58, 61, 63, 65, 65, 67, 71, 71, 78, 79, 80, 83, 84, 87, 92, 98, 112, 116, 116, 118, 135, 135, 137, 144, 153, 157, 161, 166, 168, 176, 176, 179, 182, 204, 209, 213, 217, 222, 226, 226, 229, 230, 231, 253, 286, 290, 291, 291, 292, 292, 298, 305, 395, 400, 409, 428], "ζ = 1/4*": [23, 23, 43, 51, 52, 62, 63, 68, 68, 69, 72, 74, 79, 79, 81, 82, 95, 98, 102, 103, 110, 117, 117, 120, 130, 136, 139, 144, 153, 153, 156, 166, 167, 171, 173, 187, 190, 205, 206, 210, 215, 216, 224, 224, 228, 228, 232, 246, 287, 290, 291, 292, 294, 294, 298, 303, 397, 400, 413, 427], "ζ = 1/2": [40, 40, 40, 40, 63, 63, 67, 67, 71, 71, 72, 72, 77, 77, 79, 79, 105, 105, 114, 114, 114, 114, 118, 118, 142, 142, 144, 144, 150, 150, 164, 164, 165, 165, 172, 172, 199, 199, 201, 201, 220, 220, 220, 220, 226, 226, 238, 238, 289, 289, 292, 292, 296, 296, 299, 299, 400, 400, 421, 421]}, "(0, 0, ζ)": {"ζ = 0": [0, 0, 0, 54, 54, 58, 63, 65, 65, 67, 71, 78, 79, 80, 83, 83, 84, 84, 92, 98, 112, 115, 116, 118, 135, 137, 140, 144, 152, 153, 161, 166, 168, 176, 176, 179, 181, 206, 209, 213, 217, 222, 222, 226, 228, 231, 238, 253, 286, 290, 291, 291, 292, 292, 300, 305, 393, 395, 409, 428], "ζ = 1/4*": [32, 33, 44, 55, 57, 59, 60, 63, 64, 68, 71, 74, 77, 79, 93, 96, 97, 104, 107, 115, 117, 122, 125, 134, 137, 138, 139, 143, 157, 159, 162, 164, 170, 172, 174, 186, 187, 201, 201, 202, 207, 215, 216, 217, 226, 236, 238, 249, 286, 291, 292, 294, 295, 296, 299, 304, 396, 402, 408, 427], "ζ = 1/2": [41, 41, 52, 52, 55, 55, 60, 60, 67, 67, 74, 74, 77, 77, 111, 111, 116, 116, 120, 120, 134, 134, 135, 135, 143, 143, 153, 153, 159, 159, 161, 161, 175, 175, 177, 177, 184, 184, 192, 192, 201, 201, 209, 209, 233, 233, 242, 242, 290, 290, 295, 295, 298, 298, 300, 300, 403, 403, 418, 418]}}, "density_of_states": {"bin_width_cm-1": 25, "percent_of_modes": [0, 5, 15, 5, 10, 11, 11, 9, 8, 6, 0, 10, 3, 0, 0, 1, 5, 0]}, "mean_frequency_cm-1": 175, "mean_frequency_by_element_cm-1": {"Ba": 77, "Zr": 158, "S": 214}, "debye_temperature_of_the_mean_frequency_K": 336, "widest_gap_cm-1": 83, "branch_groups": [{"branches": 48, "range_cm-1": [0, 254], "kinetic_energy_percent": {"S": 51, "Ba": 25, "Zr": 24}}, {"branches": 8, "range_cm-1": [283, 306], "kinetic_energy_percent": {"S": 97}}, {"branches": 4, "range_cm-1": [389, 428], "kinetic_energy_percent": {"S": 93}}], "zero_point_energy_meV_per_atom": 32.6, "vibrational_free_energy_meV_per_atom": {"50 K": 32, "100 K": 27, "200 K": 7, "298 K": -24, "600 K": -160, "1000 K": -401}, "vibrational_entropy_J_per_K_mol_atoms": {"50 K": 4.5, "100 K": 12.5, "200 K": 25.5, "298 K": 34.4, "600 K": 51.2, "1000 K": 63.8}, "isochoric_heat_capacity_J_per_K_mol_atoms": {"50 K": 7.8, "100 K": 15.5, "200 K": 21.4, "298 K": 23.2, "600 K": 24.5, "1000 K": 24.8}, "isochoric_specific_heat_at_298_K_J_per_g_K": 0.357, "mean_on_site_force_constant_N_per_m": {"Ba": 60, "Zr": 162, "S": 103}, "rms_displacement_along_one_axis_at_298_K_Å": {"Ba": 0.119, "Zr": 0.088, "S": 0.109}, "rms_displacement_along_one_axis_at_0_K_Å": {"Ba": 0.044, "Zr": 0.039, "S": 0.056}, "rms_displacement_by_axis_at_298_K_Å": {"Ba": {"a": 0.122, "b": 0.111, "c": 0.124}, "Zr": {"a": 0.087, "b": 0.089, "c": 0.089}, "S": {"a": 0.111, "b": 0.108, "c": 0.109}}}, "measured": ["Measured: heat capacity 125.6 J/(mol K) (powder, 298.15 K, low-temperature calorimetry).", "Measured: standard entropy 173.4 J/(mol K) (powder, 298.15 K, low-temperature calorimetry)."], "ground_state": {"method": "r²SCAN+rVV10", "program": "dft", "energy_above_hull_meV_per_atom": 0, "magnetic_order": "none"}, "notes_on_the_results": {"notes": ["The optical frequencies at Γ are without the shift of the longitudinal modes, which takes none above the highest.", "The zone's boundary is listed only where a wave doubles the cell. The softest mode there has 67% of its kinetic energy on Ba, 19% on S and 14% on Zr."]}, "run_times": {"this_property": ["r²SCAN+rVV10 single point, 81 runs: from 10 s (20 atoms, 64 k-points) to 43 s (40 atoms, 32 k-points) on 16 vCPUs (AMD EPYC), summing to 38 min.", "r²SCAN DFPT permittivity and Born charges with their ground state (20 atoms, 72 k-points, further k-points of its own for the field's response): 1.7 min on 16 vCPUs (AMD EPYC).", "phonopy, phonon spectrum and thermal properties from given force constants (20 atoms): 5 s on 4 vCPUs (Intel Xeon).", "phonopy, phonon density of states from given force constants (20 atoms): 2 s on 4 vCPUs (Intel Xeon).", "phonopy, phonon dispersion from given force constants (20 atoms): 1 s on 4 vCPUs (Intel Xeon).", "Together these used 11 vCPU-hours."]}}